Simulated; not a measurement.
{"formula": "Zr6AlSn2", "space_group": "P-62m", "property": "orbital make-up of the electronic states", "method": {"name": "r²SCAN, with Löwdin's projections of the states", "program": "our DFT code", "known_error": "In our tests on 61 crystals, our DFT code and VASP agreed within 0.05 eV on a centre and 1 point on a share nine times in ten, but another choice of orbitals often changes a share by 10 to 60% of itself, and typically moves a centre by 0.1 eV, or by 0.3 for an early metal's d and 0.7 for a metal's p."}, "notes": ["Our DFT code projects the states on free atoms' orbitals, made orthogonal by Löwdin's method, and our own script averages over energy, so counts and shares are approximate.", "A shell's centre is the mean energy of the middle 80% of its filled states, over all its element's atoms, and its marks are the means around their 10% and 90% points. Its count includes its share of the bonds, so a formally empty shell has one too.", "Energies are from the Fermi level, and states are counted down to −17 eV. A shell may have gaps between its marks, so its centre is a mean and needn't be a level. Weight in a distant band can pull a mark far out, and the centre too.", "Densities of states are of both spins, and are converged to about 5%, except beside narrow peaks and in dips. Those at the Fermi level are averaged over about 0.1 eV, so beside a steep edge they take in its tail.", "The rest of the states lies in shells that aren't named, such as most elements' outer s, or in no orbital, as between the atoms. Most metals' empty p shells aren't projected on, so their neighbours' counts and shares take in part of that weight.", "These states are calculated without spin–orbit coupling, which would split Sn 5p."], "values": {"filled_shells": {"Zr 4d": {"electrons_per_atom": 3.0, "centre_eV": -1.19, "lower_mark_eV": -3.8, "upper_mark_eV": -0.2}, "Al 3p": {"electrons_per_atom": 2.5, "centre_eV": -1.65, "lower_mark_eV": -3.4, "upper_mark_eV": -0.4}, "Sn 5s": {"electrons_per_atom": 1.3, "centre_eV": -7.63, "lower_mark_eV": -8.4, "upper_mark_eV": -5.4}, "Sn 5p": {"electrons_per_atom": 3.1, "centre_eV": -2.33, "lower_mark_eV": -3.8, "upper_mark_eV": -0.8}}, "states_at_the_fermi_level_per_eV_per_atom": 0.71, "mean_states_per_eV_per_atom_in_ranges_from_the_fermi_level": {"−1.5 to 0 eV": 1.15, "−0.3 to 0 eV": 1.33, "0 to 0.3 eV": 0.46, "0 to 1.5 eV": 0.71}, "shares_at_the_fermi_level_percent": {"Zr 4d": 87, "Sn 5p": 5, "Al 3p": 3, "the rest": 6}, "states_at_the_fermi_level_per_eV_per_atom_of_its_element": {"Zr 4d": 0.93, "Al 3p": 0.16, "Sn 5s": 0.009, "Sn 5p": 0.15}}, "structure": {"cell": {"a": 7.76, "c": 3.886}, "sites": [["Zr", "3f", 0.3978, 0, 0], ["Zr", "3g", 0.7513, 0, 0.5], ["Al", "1a", 0, 0, 0], ["Sn", "2d", "1/3", "2/3", 0.5]], "relaxed_in": "r²SCAN", "starting_structure": "a calculated one from the Alexandria database"}, "ground_state": {"method": "r²SCAN", "program": "our DFT code", "energy_above_hull_meV_per_atom": 30, "magnetic_order": "none"}, "notes_on_the_results": {"notes": ["Within 1.5 eV of the Fermi level the density of states, per eV and atom and averaged over about 0.1 eV, is highest (1.76) at −0.30 eV. It stays above half of that from −0.83 to −0.03 eV. Within 1.5 eV of the Fermi level it is lowest (0.26) at +0.80 eV."]}, "run_times": {"this_property": ["Our DFT code, r²SCAN single point with density of states (9 atoms, 324 k-points, 1,700-point k-mesh for the density of states): 25 s on 16 vCPUs (AMD EPYC)."]}}